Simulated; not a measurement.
{"formula": "CrSnSe4", "space_group": "C2/m", "property": "band gap", "method": {"name": "HSE06, without phonons or spin–orbit coupling", "program": "dft", "known_error": "In our tests HSE06 left no gap in two magnets that are measured to have one of about 1 eV or more."}, "notes": ["The calculation keeps the crystal's symmetry, so it could miss a gap that needs orbitals or charges to order, or atoms to pair.", "The remaining notes are on the crystal's structure and ground state.", "Without a U, r²SCAN+rVV10 can turn an insulating sulfide or selenide with moments into a metal, as r²SCAN did GaV₄S₈ in our tests, though most such metals had no gap in HSE06 either.", "r²SCAN+rVV10 can give a metal moments that are too large, or that the real one lacks, and can choose the wrong order."], "structure": {"cell": {"a": 11.933, "b": 3.651, "c": 6.566, "beta": 101.39}, "sites": [["Cr", "2a", 0, 0, 0], ["Sn", "2d", 0, 0.5, 0.5], ["Se", "4i", 0.13, 0, 0.3519], ["Se", "4i", 0.3775, 0, 0.1107]], "relaxed_in": "r²SCAN+rVV10", "starting_structure": "a calculated one from the Alexandria database"}, "values": {"band_gap_eV": 0.0}, "ground_state": {"method": "r²SCAN+rVV10", "program": "dft", "energy_above_hull_meV_per_atom": 64, "band_gap_eV": 0.0, "band_gap_with_spin_orbit_eV": 0.0, "magnetic_order": "antiferromagnetic"}, "run_times": {"this_property": ["HSE06 single point with band energies (12 atoms, 80 k-points, bands at 8 k-points, spin-polarised): 2.8 min on 16 vCPUs (AMD EPYC).", "HSE06 single point with band energies (12 atoms, 80 k-points, bands at 8 k-points, spin-polarised): 82 s on 32 vCPUs (AMD EPYC).", "PBEsol+U single point, 6 runs (12 atoms, 15 k-points, spin-polarised): 5 to 10 s each on 4 vCPUs (AMD EPYC), summing to 42 s.", "PBEsol+U search for the lowest filling of the orbitals (12 atoms, 15 k-points, spin-polarised, light settings): 4 s on 4 vCPUs (AMD EPYC).", "Together these used 92 vCPU-minutes."]}}